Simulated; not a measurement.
{"formula": "BaAg2SnSe2S2", "space_group": "C2", "property": "band gap under pressure", "method": {"name": "r²SCAN+rVV10, from cells of slightly less and more volume with the shape and atoms relaxed, at 0 K", "program": "dft", "known_error": "In our tests of r²SCAN on nine mostly stiff crystals without moments, the gap's dE/d ln V was on average 1.0 eV from the measured one and its dE/dP 7 meV per GPa, though a soft crystal's error per GPa can be many times that."}, "notes": ["The slopes leave out spin–orbit coupling, which can change them.", "The remaining notes are on the crystal's structure and ground state.", "r²SCAN+rVV10 puts Cu's and Ag's filled d levels too high, so such a compound's gap is typically 0.6 to 1.1 eV too narrow, and can close."], "structure": {"cell": {"a": 9.968, "b": 8.215, "c": 7.001, "beta": 132.87}, "sites": [["Ag", "2a", 0, 0, 0], ["Ag", "2a", 0, 0.3648, 0], ["Ba", "2b", 0, 0.6959, 0.5], ["Sn", "2b", 0, 0.2025, 0.5], ["Se", "4c", 0.2031, 0.0254, 0.9035], ["S", "4c", 0.1897, 0.369, 0.4825]], "relaxed_in": "r²SCAN+rVV10", "starting_structure": "a calculated one from the Open Quantum Materials Database"}, "values": {"gap_slope_with_pressure_meV_per_GPa": -59.9, "gap_slope_with_log_volume_eV": 2.13, "least_direct_gap_slope_with_log_volume_eV": 1.91, "hydrostatic_bulk_modulus_GPa": 35.5}, "ground_state": {"method": "r²SCAN+rVV10", "program": "dft", "energy_above_hull_meV_per_atom": 6, "band_gap_eV": 0.58, "band_gap_with_spin_orbit_eV": 0.58, "magnetic_order": "none"}, "notes_on_the_results": {"notes": ["With 2% less and more volume (steps of 0.02 in ln V), and the shape and atoms relaxed, the pressure changes by +0.74 and −0.67 GPa, which is a bulk modulus of 35.5 GPa. Each 1% of volume changes a by 0.29%, b by 0.48% and c by 0.04%, and the angles too.", "The r²SCAN+rVV10 gap changes by −41 meV when squeezed and by +44 meV when stretched, so dE/d ln V is 2.13 eV and dE/dP is −59.9 meV per GPa.", "The least direct gap changes by −36 meV when squeezed and by +41 meV when stretched, so its dE/d ln V is 1.91 eV and its dE/dP is −53.9 meV per GPa."]}, "run_times": {"this_property": ["r²SCAN+rVV10 relaxation in a fixed cell, 7 runs (8 atoms, 192 k-points): from 12 s (1 step) to 34 s (5 steps) on 16 vCPUs (AMD EPYC), summing to 2.6 min.", "r²SCAN+rVV10 single point with band energies, 3 runs (8 atoms, bands at 59 k-points): from 10 s to 11 s (both of those: 5×5×5 k-mesh) on 16 vCPUs (AMD EPYC), summing to 31 s.", "Together these used 49 vCPU-minutes."]}}